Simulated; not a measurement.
{"property": "segregation of a dopant, solute or vacancy to a planar fault", "host": "Ir", "host_structure": "fcc", "fault": "coherent twin boundary on (1 1 1)", "guest": "Os on a site of Ir", "series": ["Guests on sites of Ir at the coherent twin boundary on (1 1 1) in fcc Ir"], "definition": "A segregation energy is that of the cell with the guest at a site, less that with it at the reference, 8.9 Å from the fault's middle. A negative one means that the fault binds the guest.", "method": "r²SCAN, with plane waves and PAW, in a fixed periodic cell of 192 sites, in which the faults lie 18 Å apart and the guest 9.4 Å from its images. The learned potential PET-MAD, which knows no charge, relaxed 15 starts, with the guest or its neighbours pushed off each site. r²SCAN relaxed every atom, from each ideal site, keeping each start's symmetry. The plane waves faded out smoothly about a cutoff of 570 eV, with Gaussian smearing of 0.2 eV, and energies are taken to zero width. It was relaxed on 4×4×1 k-points, and its energy is on 7×7×2. The DFT code's search for lower electronic states ran on each final structure, on the coarser mesh, and included magnetic ones. PBEsol and RPBE repeated the main sites as single points on r²SCAN's structures, at 330 and 330 eV. The structures were scaled by 0.996 for PBEsol and 1.011 for RPBE, which brings the pure host to that functional's own volume. There is no spin–orbit coupling, and no vibration or temperature. Neighbours are listed out to 3.32 Å, or to 1.22 times the nearest one's distance if that is more.", "known_errors": "No segregation energy has been checked directly. The changes that they imply in an intrinsic fault's energy missed their check against four measured alloys of Cu and Ag, with 5 to 10% of solute: all fell, as measured, but the median error was 75% (8 mJ/m²), and the three of Cu fell too far. Wider or longer cells, or denser k-meshes, moved the energies of ten substitutional solutes in nonmagnetic elemental metals by 0.005 eV (5%) on average, and at most by 0.02. Larger cells weren't tried in compounds. A search with three times the starts and no symmetry changed one of 13 cases drawn at random, none of them an interstitial, by over 0.01 eV. That was Ni in TiN, by 0.06, which can leave its site in several directions. A metal's expansion is an estimate, corrected by the finer mesh's stress and a guessed stiffness, and can differ by 0.05 Å from its relaxed structure's.", "segregation_energy_on_the_site_nearest_the_fault's_middle_eV": {"r2SCAN": -0.04, "PBEsol": -0.034, "RPBE": -0.032}, "agreement": "The methods agree on the sign. They span 0.008, or 23% of their mean size.", "sites": [{"height_ang": 0.0, "segregation_energy_eV": {"r2SCAN": -0.04, "PBEsol": -0.034, "RPBE": -0.032}, "r2SCAN": {"without_the_guest": {"stacking": "hexagonal", "neighbours_ang": "6 Ir at 2.719, 6 Ir at 2.727", "bader_charge_e": -0.02}, "neighbours_ang": "6 Ir at 2.704, 6 Ir at 2.711", "move_off_the_site_ang": 0.0, "bader_charge_e": 0.32, "segregation_on_the_coarser_mesh_eV": -0.046}}, {"height_ang": -2.23, "segregation_energy_eV": {"r2SCAN": -0.04, "PBEsol": -0.036, "RPBE": -0.034}, "r2SCAN": {"without_the_guest": {"stacking": "cubic", "neighbours_ang": "3 Ir at 2.710, 6 Ir at 2.719, 3 Ir at 2.727", "bader_charge_e": 0.01}, "neighbours_ang": "9 Ir at 2.703, 3 Ir at 2.710", "move_off_the_site_ang": 0.01, "bader_charge_e": 0.36, "segregation_on_the_coarser_mesh_eV": -0.033}}, {"height_ang": -4.44, "segregation_energy_eV": {"r2SCAN": -0.009}, "r2SCAN": {"without_the_guest": {"stacking": "cubic", "neighbours_ang": "3 Ir at 2.710, 9 Ir at 2.720", "bader_charge_e": 0.0}, "neighbours_ang": "3 Ir at 2.694, 9 Ir at 2.706", "move_off_the_site_ang": 0.0, "bader_charge_e": 0.35, "segregation_on_the_coarser_mesh_eV": -0.009}}, {"height_ang": -6.66, "segregation_energy_eV": {"r2SCAN": 0.011}, "r2SCAN": {"without_the_guest": {"stacking": "cubic", "neighbours_ang": "12 Ir at 2.720", "bader_charge_e": 0.0}, "neighbours_ang": "12 Ir at 2.705", "move_off_the_site_ang": 0.0, "bader_charge_e": 0.34, "segregation_on_the_coarser_mesh_eV": 0.012}}, {"height_ang": -8.88, "role": "the reference", "stands_at_eV": 0.0, "r2SCAN": {"without_the_guest": {"stacking": "cubic", "neighbours_ang": "12 Ir at 2.719", "bader_charge_e": 0.0}, "neighbours_ang": "12 Ir at 2.704", "move_off_the_site_ang": 0.0, "bader_charge_e": 0.34}}], "change_in_the_fault's_energy_for_each_percent_of_those_sites_mJ_per_m2": {"about": "It's an estimate for dilute guests spread at random, with no segregation. One part sums the energies on the 5 atomic planes of Ir nearest the fault, and is uncertain by about 1.4, from the reference alone. The other is from the fault's own stress, as each per cent changes the lattice by −0.005%, taken as alike along all axes.", "r2SCAN": -3.4, "its_parts": {"from_the_sites": -3.5, "from_the_lattice": 0.0}}, "relaxation_volume_at_the_reference_from_the_cell's_pressure_r2SCAN_ang3": -0.2, "clean_fault_r2SCAN": {"energy_mJ_per_m2": 203, "expansion_along_the_normal_ang": 0.0, "volume_for_each_site_ang3": 14.22}, "perfect_crystal_r2SCAN": {"space_group": "Fm-3m (225)", "unstrained_cell_to_which_the_indices_refer": {"a_ang": 3.845, "b_ang": 3.845, "c_ang": 3.845, "alpha": 90.0, "beta": 90.0, "gamma": 90.0}, "bulk_modulus_at_fixed_shape_and_sites_GPa": 377}, "structures_r2SCAN": {"about": "The atoms are those nearest the guest, in Å from it, with z along the fault's normal.", "cell_ang": [[8.157, -4.709, 0.0], [0.0, 9.419, 0.0], [0.0, 0.0, 35.528]], "at_a_height_of_0.0_ang": ["Os 0.000 0.000 0.000", "Ir -1.350 0.779 -2.210", "Ir -1.350 0.779 2.210", "Ir 0.000 -1.559 -2.210", "Ir 0.000 -1.559 2.210", "Ir 1.350 0.779 -2.210", "Ir 1.350 0.779 2.210", "Ir 1.355 2.347 0.000", "Ir 2.711 0.000 0.000", "Ir -1.355 -2.348 0.000", "Ir 1.355 -2.348 0.000", "Ir -2.711 0.000 0.000", "Ir -1.355 2.347 0.000", "Ir -2.723 -1.572 -2.230", "Ir -2.723 -1.572 2.230", "Ir 2.723 -1.572 -2.230", "Ir 2.723 -1.572 2.230", "Ir 0.000 3.144 -2.230", "Ir 0.000 3.144 2.230", "Ir -1.358 -0.784 -4.434", "Ir -1.358 -0.784 4.434", "Ir 0.000 1.569 -4.434", "Ir 0.000 1.569 4.434", "Ir 1.358 -0.784 -4.434", "Ir 1.358 -0.784 4.434", "Ir 4.078 2.354 0.000", "Ir 0.000 -4.708 0.000", "Ir -4.078 2.354 0.000", "Ir 4.077 0.785 -2.228", "Ir 4.077 0.785 2.228"], "at_the_reference": ["Os 0.000 0.000 0.000", "Ir 1.352 0.781 -2.208", "Ir -1.352 -0.781 2.208", "Ir 1.352 -0.781 2.208", "Ir 0.000 -1.561 -2.208", "Ir 0.000 1.561 2.208", "Ir -1.352 0.781 -2.208", "Ir 1.352 2.342 0.000", "Ir 2.705 0.000 0.000", "Ir -1.352 -2.342 0.000", "Ir 1.352 -2.342 0.000", "Ir -2.705 0.000 0.000", "Ir -1.352 2.342 0.000", "Ir 2.723 1.572 2.222", "Ir -2.723 -1.572 -2.222", "Ir 0.000 -3.144 2.222", "Ir 2.723 -1.572 -2.222", "Ir -2.723 1.572 2.222", "Ir 0.000 3.144 -2.222", "Ir -4.077 -0.785 2.219", "Ir 2.719 3.139 -2.219", "Ir -2.719 -3.139 2.219", "Ir 4.077 0.785 -2.219", "Ir -1.359 -3.924 -2.219", "Ir 2.719 -3.139 2.219", "Ir 1.359 -3.924 -2.219", "Ir 4.077 -0.785 2.219", "Ir -4.077 0.785 -2.219", "Ir -1.359 3.924 2.219", "Ir -2.719 3.139 -2.219"]}, "run_times": ["r²SCAN relaxation of the perfect crystal, in the DFT code (1 atoms): 14 s on 8 vCPUs (AMD EPYC).", "r²SCAN relaxation of a fault, with single points of it and of the perfect crystal, in the DFT code, in which at least one calculation stopped for want of memory (16 atoms): 831 s on 16 vCPUs (AMD EPYC).", "a search of a guest's sites and forms on the learned potential PET-MAD (192 atoms): 64 s on 16 vCPUs (AMD EPYC).", "r²SCAN runs of the wide cell without a guest, in the DFT code (192 atoms): 218 s on 16 vCPUs (AMD EPYC).", "r²SCAN runs of the wide cell without a guest, in the DFT code (192 atoms): 569 s on 32 vCPUs (AMD EPYC).", "r²SCAN relaxation and single point of a guest at one site, in the DFT code, 5 runs (192 atoms): 1,908 to 2,513 s each on 32 vCPUs (AMD EPYC).", "PBEsol search for the perfect crystal's volume, in the DFT code (1 atoms): 5 s on 8 vCPUs (AMD EPYC).", "PBEsol single points on r²SCAN's structures, in the DFT code, 3 runs (192 atoms): 806 to 2,311 s each on 16 vCPUs (AMD EPYC, Intel Xeon).", "RPBE search for the perfect crystal's volume, in the DFT code (1 atoms): 4 s on 8 vCPUs (AMD EPYC).", "RPBE single points on r²SCAN's structures, in the DFT code, 3 runs (192 atoms): 1,497 to 2,849 s each on 16 vCPUs (Intel Xeon)."]}